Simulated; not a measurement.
{"material": "amorphous Sc₀.₉Ba₀.₁O₁.₄₅ on GaN", "family": "amorphous insulators on GaN and silicon carbide", "design": {"channel": "GaN", "host": "Sc", "guest": "Ba", "share": 0.1, "nitrogen": 0}, "what": "one periodic stack of amorphous Sc₀.₉Ba₀.₁O₁.₄₅ and GaN(0001), with two interfaces", "formula": "Ba5Ga120Sc40H18N120O74", "method": "Quenched from the melt with the learned potential PET-MAD, and partly relaxed in r²SCAN with the channel's inner planes held. The barriers use this stack's line-up, HSE06 edges for the channel, and dielectric-dependent PBE0 edges for the vibrating glass. The channel is two mirrored halves, whose backs are capped with hydrogen and face each other across a gap.", "check_against_measurements": {"summary": "Barriers for holes were compared with 18 photoemission values from three groups, mostly of simple oxides on GaN. A change of insulator within one group's values was 0.63 eV off, against 1.03 eV for predicting no change, but among the metal oxides alone it was hardly better than predicting no change. Barriers for electrons failed the same check (1.6 eV off, no better than no change), and oxynitrides, the interface's own dipole and the other properties are unchecked.", "properties": {"barrier for holes": {"bar": "missed, with an error in a change of 0.63 eV, where 0.5 was allowed and predicting no change gives 1.03", "least_change_taken_as_resolved": "0.65 eV"}}, "failed": {"barrier for electrons": "an error in a change of 1.63 eV, against a bar of 0.50 and 1.60 for predicting no change"}}, "known_limit": "Against 12 measured cases on GaN and SiC, ten of this method's conduction edges were within about 0.8 eV, as often high as low. MgO's was about 3 eV too low, and that of an oxide of Al and Ti 1.5 eV too high. So a change in the barrier for electrons between insulators was no better than predicting none.", "caveats": ["By our own rule, a cell is partly crystallised if its cations' strongest Bragg peak is over half a perfect crystal's. Glassy ones have 0.15 to 0.4 of it, and some lie between.", "The hybrid's gaps of these glasses can miss those of real films by about 2 eV either way. Silica's is 9.9 eV against a measured 8.9 (Afanas'ev and Stesmans, 2000), and MgO's barriers on GaN are 2.3 eV for holes and 0.1 for electrons, against a measured 1.2 and 2.8 (Supardan and colleagues, 2019)."], "quench_ps": 13.8, "partly_crystallised": false, "strongest_bragg_peak_of_the_cations": 0.349, "barriers_ev": {"electrons": 2.412, "holes": 0.314}, "r2scan_gap_at_one_k_point_ev": 2.024, "largest_force_left_ev_angstrom": 0.039, "structure_from_learned_potential": {"lattice_angstrom": [[9.567, 5.524, 0.0], [-9.567, 5.524, 0.0], [0.0, 0.0, 49.91]], "sites_fractional": [["Ga", 0.0056, 0.4978, 0.5625], ["Ga", 0.1715, 0.8303, 0.5618], ["Ga", 0.0059, 0.999, 0.5627], ["Ga", 0.172, 0.3312, 0.5637], ["Ga", 0.3368, 0.664, 0.5614], ["Ga", 0.3378, 0.1643, 0.5617], ["Ga", 0.5049, 0.4965, 0.5613], ["Ga", 0.6724, 0.8327, 0.5626], ["Ga", 0.5065, 0.9992, 0.561], ["Ga", 0.6721, 0.3304, 0.5611], ["Ga", 0.839, 0.6655, 0.5622], ["Ga", 0.8407, 0.1654, 0.5623], ["N", 0.17, 0.6641, 0.5492], ["N", 0.337, 0.9976, 0.5492], ["N", 0.1711, 0.1653, 0.5497], ["N", 0.3367, 0.4963, 0.5495], ["N", 0.5047, 0.8311, 0.5493], ["N", 0.5047, 0.3302, 0.549], ["N", 0.6718, 0.6654, 0.5495], ["N", 0.8388, 0.9983, 0.5497], ["N", 0.6743, 0.1658, 0.5488], ["N", 0.8386, 0.4979, 0.5493], ["N", 0.0057, 0.8332, 0.5494], ["N", 0.0061, 0.3323, 0.5497], ["Ga", 0.1668, 0.6662, 0.51], ["Ga", 0.3335, 0.9997, 0.51], ["Ga", 0.167, 0.1667, 0.5104], ["Ga", 0.3332, 0.4989, 0.5103], ["Ga", 0.5008, 0.8329, 0.5101], ["Ga", 0.5005, 0.3329, 0.5099], ["Ga", 0.6675, 0.6668, 0.5103], ["Ga", 0.834, 0.9998, 0.5104], ["Ga", 0.668, 0.1667, 0.5099], ["Ga", 0.8343, 0.4999, 0.5102], ["Ga", 0.0007, 0.8336, 0.5103], ["Ga", 0.0009, 0.3333, 0.5105], ["N", 0.0, 0.5, 0.4973], ["N", 0.1667, 0.8333, 0.4973], ["N", 0.0, 0.0, 0.4973], ["N", 0.1667, 0.3333, 0.4973], ["N", 0.3333, 0.6667, 0.4973], ["N", 0.3333, 0.1667, 0.4973], ["N", 0.5, 0.5, 0.4973], ["N", 0.6667, 0.8333, 0.4973], ["N", 0.5, 0.0, 0.4973], ["N", 0.6667, 0.3333, 0.4973], ["N", 0.8333, 0.6667, 0.4973], ["N", 0.8333, 0.1667, 0.4973], ["Ga", 0.0, 0.5, 0.4581], ["Ga", 0.1667, 0.8333, 0.4581], ["Ga", 0.0, 0.0, 0.4581], ["Ga", 0.1667, 0.3333, 0.4581], ["Ga", 0.3333, 0.6667, 0.4581], ["Ga", 0.3333, 0.1667, 0.4581], ["Ga", 0.5, 0.5, 0.4581], ["Ga", 0.6667, 0.8333, 0.4581], ["Ga", 0.5, 0.0, 0.4581], ["Ga", 0.6667, 0.3333, 0.4581], ["Ga", 0.8333, 0.6667, 0.4581], ["Ga", 0.8333, 0.1667, 0.4581], ["N", 0.1667, 0.6667, 0.4453], ["N", 0.3333, 1.0, 0.4453], ["N", 0.1667, 0.1667, 0.4453], ["N", 0.3333, 0.5, 0.4453], ["N", 0.5, 0.8333, 0.4453], ["N", 0.5, 0.3333, 0.4453], ["N", 0.6667, 0.6667, 0.4453], ["N", 0.8333, 1.0, 0.4453], ["N", 0.6667, 0.1667, 0.4453], ["N", 0.8333, 0.5, 0.4453], ["N", 0.0, 0.8333, 0.4453], ["N", 1.0, 0.3333, 0.4453], ["Ga", 0.1667, 0.6667, 0.4061], ["Ga", 0.3333, 1.0, 0.4061], ["Ga", 0.1667, 0.1667, 0.4061], ["Ga", 0.3333, 0.5, 0.4061], ["Ga", 0.5, 0.8333, 0.4061], ["Ga", 0.5, 0.3333, 0.4061], ["Ga", 0.6667, 0.6667, 0.4061], ["Ga", 0.8333, 1.0, 0.4061], ["Ga", 0.6667, 0.1667, 0.4061], ["Ga", 0.8333, 0.5, 0.4061], ["Ga", 0.0, 0.8333, 0.4061], ["Ga", 1.0, 0.3333, 0.4061], ["N", 0.0, 0.5, 0.3932], ["N", 0.1667, 0.8333, 0.3932], ["N", 0.0, 0.0, 0.3932], ["N", 0.1667, 0.3333, 0.3932], ["N", 0.3333, 0.6667, 0.3932], ["N", 0.3333, 0.1667, 0.3932], ["N", 0.5, 0.5, 0.3932], ["N", 0.6667, 0.8333, 0.3932], ["N", 0.5, 0.0, 0.3932], ["N", 0.6667, 0.3333, 0.3932], ["N", 0.8333, 0.6667, 0.3932], ["N", 0.8333, 0.1667, 0.3932], ["Ga", 0.0, 0.5, 0.354], ["Ga", 0.1667, 0.8333, 0.354], ["Ga", 0.0, 0.0, 0.354], ["Ga", 0.1667, 0.3333, 0.354], ["Ga", 0.3333, 0.6667, 0.354], ["Ga", 0.3333, 0.1667, 0.354], ["Ga", 0.5, 0.5, 0.354], ["Ga", 0.6667, 0.8333, 0.354], ["Ga", 0.5, 0.0, 0.354], ["Ga", 0.6667, 0.3333, 0.354], ["Ga", 0.8333, 0.6667, 0.354], ["Ga", 0.8333, 0.1667, 0.354], ["N", 0.1667, 0.6667, 0.3412], ["N", 0.3333, 1.0, 0.3412], ["N", 0.1667, 0.1667, 0.3412], ["N", 0.3333, 0.5, 0.3412], ["N", 0.5, 0.8333, 0.3412], ["N", 0.5, 0.3333, 0.3412], ["N", 0.6667, 0.6667, 0.3412], ["N", 0.8333, 1.0, 0.3412], ["N", 0.6667, 0.1667, 0.3412], ["N", 0.8333, 0.5, 0.3412], ["N", 0.0, 0.8333, 0.3412], ["N", 1.0, 0.3333, 0.3412], ["H", 0.3333, 1.0, 0.3208], ["H", 0.1667, 0.1667, 0.3208], ["H", 0.3333, 0.5, 0.3208], ["H", 0.5, 0.8333, 0.3208], ["H", 0.6667, 0.6667, 0.3208], ["H", 0.6667, 0.1667, 0.3208], ["H", 0.8333, 0.5, 0.3208], ["H", 0.0, 0.8333, 0.3208], ["H", 1.0, 0.3333, 0.3208], ["Ga", 0.9981, 0.5009, 0.9968], ["Ga", 0.1656, 0.8331, 0.0065], ["Ga", 0.0022, 0.0068, 0.9982], ["Ga", 0.17, 0.3346, 0.9991], ["Ga", 0.3332, 0.6654, 0.9978], ["Ga", 0.3347, 0.1663, 0.9992], ["Ga", 0.4999, 0.5015, 0.9994], ["Ga", 0.6646, 0.8374, 0.9997], ["Ga", 0.4938, 0.9918, 0.0004], ["Ga", 0.6652, 0.3318, 0.9989], ["Ga", 0.8293, 0.6652, 0.9993], ["Ga", 0.8335, 0.1676, 0.0074], ["N", 0.1647, 0.6643, 0.012], ["N", 0.3322, 0.0002, 0.0139], ["N", 0.1694, 0.1681, 0.0128], ["N", 0.3331, 0.5012, 0.0129], ["N", 0.4969, 0.83, 0.0133], ["N", 0.5008, 0.3337, 0.0121], ["N", 0.6668, 0.6706, 0.0126], ["N", 0.8342, 0.0005, 0.0134], ["N", 0.6626, 0.1635, 0.0126], ["N", 0.8316, 0.4985, 0.0121], ["N", 0.9976, 0.8351, 0.0116], ["N", 0.0017, 0.3365, 0.012], ["Ga", 0.167, 0.6645, 0.0521], ["Ga", 0.3344, 0.0018, 0.053], ["Ga", 0.1674, 0.1672, 0.0516], ["Ga", 0.334, 0.5005, 0.0516], ["Ga", 0.4994, 0.832, 0.052], ["Ga", 0.5001, 0.3339, 0.0515], ["Ga", 0.6662, 0.6667, 0.0517], ["Ga", 0.8333, 0.9979, 0.0528], ["Ga", 0.6644, 0.1667, 0.0527], ["Ga", 0.8332, 0.4997, 0.0513], ["Ga", 0.9978, 0.8335, 0.0522], ["Ga", 0.0029, 0.3362, 0.0523], ["N", 0.0, 0.5, 0.0649], ["N", 0.1667, 0.8333, 0.0649], ["N", 0.0, 0.0, 0.0649], ["N", 0.1667, 0.3333, 0.0649], ["N", 0.3333, 0.6667, 0.0649], ["N", 0.3333, 0.1667, 0.0649], ["N", 0.5, 0.5, 0.0649], ["N", 0.6667, 0.8333, 0.0649], ["N", 0.5, 0.0, 0.0649], ["N", 0.6667, 0.3333, 0.0649], ["N", 0.8333, 0.6667, 0.0649], ["N", 0.8333, 0.1667, 0.0649], ["Ga", 0.0, 0.5, 0.1041], ["Ga", 0.1667, 0.8333, 0.1041], ["Ga", 0.0, 0.0, 0.1041], ["Ga", 0.1667, 0.3333, 0.1041], ["Ga", 0.3333, 0.6667, 0.1041], ["Ga", 0.3333, 0.1667, 0.1041], ["Ga", 0.5, 0.5, 0.1041], ["Ga", 0.6667, 0.8333, 0.1041], ["Ga", 0.5, 0.0, 0.1041], ["Ga", 0.6667, 0.3333, 0.1041], ["Ga", 0.8333, 0.6667, 0.1041], ["Ga", 0.8333, 0.1667, 0.1041], ["N", 0.1667, 0.6667, 0.1169], ["N", 0.3333, 1.0, 0.1169], ["N", 0.1667, 0.1667, 0.1169], ["N", 0.3333, 0.5, 0.1169], ["N", 0.5, 0.8333, 0.1169], ["N", 0.5, 0.3333, 0.1169], ["N", 0.6667, 0.6667, 0.1169], ["N", 0.8333, 1.0, 0.1169], ["N", 0.6667, 0.1667, 0.1169], ["N", 0.8333, 0.5, 0.1169], ["N", 0.0, 0.8333, 0.1169], ["N", 1.0, 0.3333, 0.1169], ["Ga", 0.1667, 0.6667, 0.1561], ["Ga", 0.3333, 1.0, 0.1561], ["Ga", 0.1667, 0.1667, 0.1561], ["Ga", 0.3333, 0.5, 0.1561], ["Ga", 0.5, 0.8333, 0.1561], ["Ga", 0.5, 0.3333, 0.1561], ["Ga", 0.6667, 0.6667, 0.1561], ["Ga", 0.8333, 1.0, 0.1561], ["Ga", 0.6667, 0.1667, 0.1561], ["Ga", 0.8333, 0.5, 0.1561], ["Ga", 0.0, 0.8333, 0.1561], ["Ga", 1.0, 0.3333, 0.1561], ["N", 0.0, 0.5, 0.1689], ["N", 0.1667, 0.8333, 0.1689], ["N", 0.0, 0.0, 0.1689], ["N", 0.1667, 0.3333, 0.1689], ["N", 0.3333, 0.6667, 0.1689], ["N", 0.3333, 0.1667, 0.1689], ["N", 0.5, 0.5, 0.1689], ["N", 0.6667, 0.8333, 0.1689], ["N", 0.5, 0.0, 0.1689], ["N", 0.6667, 0.3333, 0.1689], ["N", 0.8333, 0.6667, 0.1689], ["N", 0.8333, 0.1667, 0.1689], ["Ga", 0.0, 0.5, 0.2081], ["Ga", 0.1667, 0.8333, 0.2081], ["Ga", 0.0, 0.0, 0.2081], ["Ga", 0.1667, 0.3333, 0.2081], ["Ga", 0.3333, 0.6667, 0.2081], ["Ga", 0.3333, 0.1667, 0.2081], ["Ga", 0.5, 0.5, 0.2081], ["Ga", 0.6667, 0.8333, 0.2081], ["Ga", 0.5, 0.0, 0.2081], ["Ga", 0.6667, 0.3333, 0.2081], ["Ga", 0.8333, 0.6667, 0.2081], ["Ga", 0.8333, 0.1667, 0.2081], ["N", 0.1667, 0.6667, 0.221], ["N", 0.3333, 1.0, 0.221], ["N", 0.1667, 0.1667, 0.221], ["N", 0.3333, 0.5, 0.221], ["N", 0.5, 0.8333, 0.221], ["N", 0.5, 0.3333, 0.221], ["N", 0.6667, 0.6667, 0.221], ["N", 0.8333, 1.0, 0.221], ["N", 0.6667, 0.1667, 0.221], ["N", 0.8333, 0.5, 0.221], ["N", 0.0, 0.8333, 0.221], ["N", 1.0, 0.3333, 0.221], ["H", 0.3333, 1.0, 0.2414], ["H", 0.1667, 0.1667, 0.2414], ["H", 0.3333, 0.5, 0.2414], ["H", 0.5, 0.8333, 0.2414], ["H", 0.6667, 0.6667, 0.2414], ["H", 0.6667, 0.1667, 0.2414], ["H", 0.8333, 0.5, 0.2414], ["H", 0.0, 0.8333, 0.2414], ["H", 1.0, 0.3333, 0.2414], ["O", 0.6743, 0.8264, 0.5999], ["O", 0.9941, 0.6538, 0.6448], ["O", 0.9129, 0.8939, 0.8121], ["O", 0.6444, 0.6001, 0.8587], ["O", 0.3826, 0.4759, 0.702], ["O", 0.0629, 0.9822, 0.756], ["O", 0.6766, 0.1366, 0.6912], ["O", 0.5932, 0.0378, 0.9169], ["O", 0.8121, 0.5385, 0.9059], ["Sc", 0.5097, 0.3337, 0.6197], ["Sc", 0.8193, 0.4951, 0.9446], ["O", 0.0107, 0.9927, 0.6006], ["Sc", 0.6764, 0.3043, 0.6754], ["O", 0.6711, 0.8627, 0.9631], ["O", 0.8118, 0.7606, 0.7429], ["Ba", 0.8517, 0.0497, 0.9263], ["O", 0.8696, 0.6644, 0.5983], ["Sc", 0.4506, 0.0113, 0.8855], ["Sc", 0.1987, 0.6658, 0.6238], ["O", 0.014, 0.4937, 0.6003], ["O", 0.1842, 0.8262, 0.5997], ["O", 0.4602, 0.4939, 0.7623], ["Ba", 0.5344, 0.0748, 0.7412], ["Sc", 0.9368, 0.8139, 0.7786], ["Sc", 0.3282, 0.1194, 0.6767], ["O", 0.817, 0.6181, 0.7966], ["O", 0.7034, 0.0161, 0.6463], ["O", 0.1142, 0.8333, 0.7985], ["O", 0.9345, 0.7746, 0.8587], ["Sc", 0.5113, 0.1414, 0.9424], ["O", 0.2256, 0.1095, 0.8125], ["Sc", 0.6625, 0.8012, 0.7175], ["O", 0.5099, 0.797, 0.6927], ["Sc", 0.0183, 0.8303, 0.6216], ["Sc", 0.4508, 0.3716, 0.7321], ["O", 0.1537, 0.5045, 0.6485], ["O", 0.5087, 0.4923, 0.5986], ["O", 0.4642, 0.9732, 0.9646], ["Sc", 0.3395, 0.6114, 0.6832], ["O", 0.1876, 0.341, 0.9628], ["O", 0.8379, 0.9762, 0.7045], ["O", 0.9853, 0.319, 0.6921], ["Sc", 0.6822, 0.1535, 0.6203], ["O", 0.1609, 0.3109, 0.6007], ["O", 0.6657, 0.3124, 0.9613], ["Sc", 0.0957, 0.9297, 0.8325], ["O", 0.5081, 0.5203, 0.9627], ["O", 0.3048, 0.3417, 0.915], ["O", 0.505, 0.3006, 0.6936], ["Sc", 0.4556, 0.8301, 0.9351], ["O", 0.3382, 0.6545, 0.5985], ["Ba", 0.6761, 0.3682, 0.8614], ["O", 0.4001, 0.0168, 0.7933], ["O", 0.0001, 0.1544, 0.6442], ["Sc", 0.8584, 0.135, 0.6801], ["O", 0.8107, 0.6524, 0.9625], ["Sc", 0.7914, 0.5892, 0.7238], ["Sc", 0.015, 0.4939, 0.6791], ["Sc", 0.2477, 0.056, 0.7749], ["O", 0.8467, 0.1609, 0.5998], ["O", 0.4993, 0.6783, 0.9212], ["O", 0.5955, 0.6463, 0.8051], ["O", 0.1859, 0.6508, 0.697], ["Sc", 0.845, 0.6709, 0.6695], ["O", 0.4047, 0.2941, 0.8565], ["Sc", 0.2791, 0.8144, 0.7857], ["O", 0.1718, 0.025, 0.7007], ["O", 0.7987, 0.8119, 0.9144], ["O", 0.3323, 0.6634, 0.9614], ["O", 0.3777, 0.1934, 0.7492], ["Sc", 0.8448, 0.4969, 0.6197], ["O", 0.1176, 0.0702, 0.9096], ["Sc", 0.3537, 0.9894, 0.6206], ["O", 0.5203, 0.1514, 0.6448], ["Sc", 0.6197, 0.4804, 0.7842], ["O", 0.9774, 0.7558, 0.7034], ["O", 0.5791, 0.832, 0.749], ["O", 0.3414, 0.1499, 0.9625], ["Sc", 0.4158, 0.1498, 0.8277], ["O", 0.5442, 0.1146, 0.8527], ["Sc", 0.7855, 0.6839, 0.8866], ["O", 0.3579, 0.2918, 0.6481], ["Ba", 0.1003, 0.8339, 0.9055], ["O", 0.6733, 0.4716, 0.6469], ["Ba", 0.4031, 0.4998, 0.8386], ["O", 0.3279, 0.8348, 0.9075], ["O", 0.8682, 0.8283, 0.6455], ["Sc", 0.3496, 0.5033, 0.9402], ["O", 0.8303, 0.4846, 0.6918], ["Sc", 0.1999, 0.8361, 0.7094], ["O", 0.6771, 0.3302, 0.599], ["O", 0.3383, 0.6797, 0.7951], ["Sc", 0.5034, 0.656, 0.6154], ["Sc", 0.5196, 0.9518, 0.6708], ["O", 0.9801, 0.5012, 0.9608], ["O", 0.5181, 0.0196, 0.5974], ["Sc", 0.1791, 0.1663, 0.6248], ["Sc", 0.0205, 0.3299, 0.6244], ["O", 0.3823, 0.9817, 0.6926], ["Sc", 0.6641, 0.7033, 0.944], ["O", 0.8378, 0.3295, 0.6438], ["O", 0.4644, 0.6038, 0.6525], ["Sc", 0.4903, 0.6783, 0.7755], ["O", 0.0108, 0.04, 0.9628], ["O", 0.2614, 0.864, 0.7473], ["O", 0.6804, 0.628, 0.6958], ["O", 0.3558, 0.8338, 0.6429], ["O", 0.6548, 0.4318, 0.7455], ["Sc", 0.2992, 0.1953, 0.8883], ["Sc", 0.7729, 0.7096, 0.8269], ["Sc", 0.8346, 0.972, 0.6245], ["O", 0.25, 0.9955, 0.8632], ["O", 0.345, 0.1667, 0.5993], ["O", 0.5588, 0.3361, 0.8112], ["Sc", 0.1949, 0.1789, 0.9437], ["Sc", 0.5031, 0.4686, 0.6732], ["O", 0.1973, 0.0022, 0.6419], ["Sc", 0.9884, 0.9386, 0.7193], ["O", 0.4402, 0.1618, 0.9066]]}, "structure_after_r2scan": {"lattice_angstrom": [[9.567, 5.524, 0.0], [-9.567, 5.524, 0.0], [0.0, 0.0, 49.91]], "sites_fractional": [["Ga", 0.0013, 0.4991, 0.5628], ["Ga", 0.1675, 0.8319, 0.562], ["Ga", 0.0018, 0.0004, 0.5629], ["Ga", 0.1679, 0.3328, 0.5638], ["Ga", 0.3327, 0.6654, 0.5614], ["Ga", 0.3337, 0.1657, 0.5619], ["Ga", 0.5014, 0.4984, 0.5615], ["Ga", 0.6689, 0.8342, 0.5627], ["Ga", 0.5025, 0.0005, 0.5614], ["Ga", 0.668, 0.332, 0.5614], ["Ga", 0.8357, 0.6671, 0.5622], ["Ga", 0.8366, 0.167, 0.5626], ["N", 0.1662, 0.6655, 0.5493], ["N", 0.3336, 0.999, 0.5493], ["N", 0.1674, 0.1668, 0.5498], ["N", 0.3334, 0.4979, 0.5495], ["N", 0.5013, 0.8327, 0.5494], ["N", 0.5011, 0.3318, 0.5491], ["N", 0.6686, 0.667, 0.5495], ["N", 0.8354, 0.0, 0.5498], ["N", 0.6706, 0.1672, 0.549], ["N", 0.8351, 0.4993, 0.5494], ["N", 0.0026, 0.835, 0.5495], ["N", 0.0024, 0.3337, 0.5498], ["Ga", 0.1663, 0.6664, 0.5102], ["Ga", 0.3332, 0.9999, 0.5102], ["Ga", 0.1665, 0.1669, 0.5106], ["Ga", 0.3328, 0.4991, 0.5104], ["Ga", 0.5004, 0.8333, 0.5103], ["Ga", 0.5001, 0.3331, 0.5101], ["Ga", 0.6672, 0.667, 0.5104], ["Ga", 0.8337, 0.0001, 0.5105], ["Ga", 0.6676, 0.1669, 0.5101], ["Ga", 0.8339, 0.5, 0.5104], ["Ga", 0.0005, 0.8339, 0.5104], ["Ga", 0.0005, 0.3335, 0.5107], ["N", 0.0, 0.5, 0.4973], ["N", 0.1667, 0.8333, 0.4973], ["N", 0.0, 0.0, 0.4973], ["N", 0.1667, 0.3333, 0.4973], ["N", 0.3333, 0.6667, 0.4973], ["N", 0.3333, 0.1667, 0.4973], ["N", 0.5, 0.5, 0.4973], ["N", 0.6667, 0.8333, 0.4973], ["N", 0.5, 0.0, 0.4973], ["N", 0.6667, 0.3333, 0.4973], ["N", 0.8333, 0.6667, 0.4973], ["N", 0.8333, 0.1667, 0.4973], ["Ga", 0.0, 0.5, 0.4581], ["Ga", 0.1667, 0.8333, 0.4581], ["Ga", 0.0, 0.0, 0.4581], ["Ga", 0.1667, 0.3333, 0.4581], ["Ga", 0.3333, 0.6667, 0.4581], ["Ga", 0.3333, 0.1667, 0.4581], ["Ga", 0.5, 0.5, 0.4581], ["Ga", 0.6667, 0.8333, 0.4581], ["Ga", 0.5, 0.0, 0.4581], ["Ga", 0.6667, 0.3333, 0.4581], ["Ga", 0.8333, 0.6667, 0.4581], ["Ga", 0.8333, 0.1667, 0.4581], ["N", 0.1667, 0.6667, 0.4453], ["N", 0.3333, 1.0, 0.4453], ["N", 0.1667, 0.1667, 0.4453], ["N", 0.3333, 0.5, 0.4453], ["N", 0.5, 0.8333, 0.4453], ["N", 0.5, 0.3333, 0.4453], ["N", 0.6667, 0.6667, 0.4453], ["N", 0.8333, 1.0, 0.4453], ["N", 0.6667, 0.1667, 0.4453], ["N", 0.8333, 0.5, 0.4453], ["N", 0.0, 0.8333, 0.4453], ["N", 1.0, 0.3333, 0.4453], ["Ga", 0.1667, 0.6667, 0.4061], ["Ga", 0.3333, 1.0, 0.4061], ["Ga", 0.1667, 0.1667, 0.4061], ["Ga", 0.3333, 0.5, 0.4061], ["Ga", 0.5, 0.8333, 0.4061], ["Ga", 0.5, 0.3333, 0.4061], ["Ga", 0.6667, 0.6667, 0.4061], ["Ga", 0.8333, 1.0, 0.4061], ["Ga", 0.6667, 0.1667, 0.4061], ["Ga", 0.8333, 0.5, 0.4061], ["Ga", 0.0, 0.8333, 0.4061], ["Ga", 1.0, 0.3333, 0.4061], ["N", 0.0, 0.5, 0.3932], ["N", 0.1667, 0.8333, 0.3932], ["N", 0.0, 0.0, 0.3932], ["N", 0.1667, 0.3333, 0.3932], ["N", 0.3333, 0.6667, 0.3932], ["N", 0.3333, 0.1667, 0.3932], ["N", 0.5, 0.5, 0.3932], ["N", 0.6667, 0.8333, 0.3932], ["N", 0.5, 0.0, 0.3932], ["N", 0.6667, 0.3333, 0.3932], ["N", 0.8333, 0.6667, 0.3932], ["N", 0.8333, 0.1667, 0.3932], ["Ga", 0.0, 0.5, 0.354], ["Ga", 0.1667, 0.8333, 0.354], ["Ga", 0.0, 0.0, 0.354], ["Ga", 0.1667, 0.3333, 0.354], ["Ga", 0.3333, 0.6667, 0.354], ["Ga", 0.3333, 0.1667, 0.354], ["Ga", 0.5, 0.5, 0.354], ["Ga", 0.6667, 0.8333, 0.354], ["Ga", 0.5, 0.0, 0.354], ["Ga", 0.6667, 0.3333, 0.354], ["Ga", 0.8333, 0.6667, 0.354], ["Ga", 0.8333, 0.1667, 0.354], ["N", 0.1667, 0.6667, 0.3412], ["N", 0.3333, 1.0, 0.3412], ["N", 0.1667, 0.1667, 0.3412], ["N", 0.3333, 0.5, 0.3412], ["N", 0.5, 0.8333, 0.3412], ["N", 0.5, 0.3333, 0.3412], ["N", 0.6667, 0.6667, 0.3412], ["N", 0.8333, 1.0, 0.3412], ["N", 0.6667, 0.1667, 0.3412], ["N", 0.8333, 0.5, 0.3412], ["N", 0.0, 0.8333, 0.3412], ["N", 1.0, 0.3333, 0.3412], ["H", 0.3333, 1.0, 0.3208], ["H", 0.1667, 0.1667, 0.3208], ["H", 0.3333, 0.5, 0.3208], ["H", 0.5, 0.8333, 0.3208], ["H", 0.6667, 0.6667, 0.3208], ["H", 0.6667, 0.1667, 0.3208], ["H", 0.8333, 0.5, 0.3208], ["H", 0.0, 0.8333, 0.3208], ["H", 1.0, 0.3333, 0.3208], ["Ga", 0.9969, 0.5019, 0.9967], ["Ga", 0.1658, 0.8341, 0.006], ["Ga", 0.0013, 0.0075, 0.9983], ["Ga", 0.1693, 0.3354, 0.9992], ["Ga", 0.3322, 0.666, 0.9975], ["Ga", 0.3335, 0.1673, 0.9996], ["Ga", 0.4988, 0.502, 0.9992], ["Ga", 0.6641, 0.8379, 0.9995], ["Ga", 0.4928, 0.992, 0.0], ["Ga", 0.6645, 0.3332, 0.9985], ["Ga", 0.828, 0.6648, 0.9991], ["Ga", 0.8329, 0.1677, 0.0066], ["N", 0.1641, 0.6651, 0.0121], ["N", 0.332, 0.0009, 0.014], ["N", 0.1685, 0.1688, 0.0131], ["N", 0.3327, 0.5024, 0.0129], ["N", 0.4962, 0.8306, 0.0132], ["N", 0.5006, 0.3348, 0.0122], ["N", 0.666, 0.6709, 0.0127], ["N", 0.8332, 0.0009, 0.0135], ["N", 0.6622, 0.1643, 0.0122], ["N", 0.8305, 0.4989, 0.0123], ["N", 0.9971, 0.8351, 0.0115], ["N", 0.0006, 0.3371, 0.0119], ["Ga", 0.1669, 0.6646, 0.0518], ["Ga", 0.3343, 0.0018, 0.0528], ["Ga", 0.1674, 0.1674, 0.0516], ["Ga", 0.3339, 0.5007, 0.0514], ["Ga", 0.4992, 0.832, 0.0517], ["Ga", 0.5002, 0.3342, 0.0513], ["Ga", 0.666, 0.6668, 0.0515], ["Ga", 0.8331, 0.9981, 0.0526], ["Ga", 0.6644, 0.1667, 0.0522], ["Ga", 0.8329, 0.4997, 0.0512], ["Ga", 0.9977, 0.8334, 0.0519], ["Ga", 0.0026, 0.3361, 0.0519], ["N", 0.0, 0.5, 0.0649], ["N", 0.1667, 0.8333, 0.0649], ["N", 0.0, 0.0, 0.0649], ["N", 0.1667, 0.3333, 0.0649], ["N", 0.3333, 0.6667, 0.0649], ["N", 0.3333, 0.1667, 0.0649], ["N", 0.5, 0.5, 0.0649], ["N", 0.6667, 0.8333, 0.0649], ["N", 0.5, 0.0, 0.0649], ["N", 0.6667, 0.3333, 0.0649], ["N", 0.8333, 0.6667, 0.0649], ["N", 0.8333, 0.1667, 0.0649], ["Ga", 0.0, 0.5, 0.1041], ["Ga", 0.1667, 0.8333, 0.1041], ["Ga", 0.0, 0.0, 0.1041], ["Ga", 0.1667, 0.3333, 0.1041], ["Ga", 0.3333, 0.6667, 0.1041], ["Ga", 0.3333, 0.1667, 0.1041], ["Ga", 0.5, 0.5, 0.1041], ["Ga", 0.6667, 0.8333, 0.1041], ["Ga", 0.5, 0.0, 0.1041], ["Ga", 0.6667, 0.3333, 0.1041], ["Ga", 0.8333, 0.6667, 0.1041], ["Ga", 0.8333, 0.1667, 0.1041], ["N", 0.1667, 0.6667, 0.1169], ["N", 0.3333, 1.0, 0.1169], ["N", 0.1667, 0.1667, 0.1169], ["N", 0.3333, 0.5, 0.1169], ["N", 0.5, 0.8333, 0.1169], ["N", 0.5, 0.3333, 0.1169], ["N", 0.6667, 0.6667, 0.1169], ["N", 0.8333, 1.0, 0.1169], ["N", 0.6667, 0.1667, 0.1169], ["N", 0.8333, 0.5, 0.1169], ["N", 0.0, 0.8333, 0.1169], ["N", 1.0, 0.3333, 0.1169], ["Ga", 0.1667, 0.6667, 0.1561], ["Ga", 0.3333, 1.0, 0.1561], ["Ga", 0.1667, 0.1667, 0.1561], ["Ga", 0.3333, 0.5, 0.1561], ["Ga", 0.5, 0.8333, 0.1561], ["Ga", 0.5, 0.3333, 0.1561], ["Ga", 0.6667, 0.6667, 0.1561], ["Ga", 0.8333, 1.0, 0.1561], ["Ga", 0.6667, 0.1667, 0.1561], ["Ga", 0.8333, 0.5, 0.1561], ["Ga", 0.0, 0.8333, 0.1561], ["Ga", 1.0, 0.3333, 0.1561], ["N", 0.0, 0.5, 0.1689], ["N", 0.1667, 0.8333, 0.1689], ["N", 0.0, 0.0, 0.1689], ["N", 0.1667, 0.3333, 0.1689], ["N", 0.3333, 0.6667, 0.1689], ["N", 0.3333, 0.1667, 0.1689], ["N", 0.5, 0.5, 0.1689], ["N", 0.6667, 0.8333, 0.1689], ["N", 0.5, 0.0, 0.1689], ["N", 0.6667, 0.3333, 0.1689], ["N", 0.8333, 0.6667, 0.1689], ["N", 0.8333, 0.1667, 0.1689], ["Ga", 0.0, 0.5, 0.2081], ["Ga", 0.1667, 0.8333, 0.2081], ["Ga", 0.0, 0.0, 0.2081], ["Ga", 0.1667, 0.3333, 0.2081], ["Ga", 0.3333, 0.6667, 0.2081], ["Ga", 0.3333, 0.1667, 0.2081], ["Ga", 0.5, 0.5, 0.2081], ["Ga", 0.6667, 0.8333, 0.2081], ["Ga", 0.5, 0.0, 0.2081], ["Ga", 0.6667, 0.3333, 0.2081], ["Ga", 0.8333, 0.6667, 0.2081], ["Ga", 0.8333, 0.1667, 0.2081], ["N", 0.1667, 0.6667, 0.221], ["N", 0.3333, 1.0, 0.221], ["N", 0.1667, 0.1667, 0.221], ["N", 0.3333, 0.5, 0.221], ["N", 0.5, 0.8333, 0.221], ["N", 0.5, 0.3333, 0.221], ["N", 0.6667, 0.6667, 0.221], ["N", 0.8333, 1.0, 0.221], ["N", 0.6667, 0.1667, 0.221], ["N", 0.8333, 0.5, 0.221], ["N", 0.0, 0.8333, 0.221], ["N", 1.0, 0.3333, 0.221], ["H", 0.3333, 1.0, 0.2414], ["H", 0.1667, 0.1667, 0.2414], ["H", 0.3333, 0.5, 0.2414], ["H", 0.5, 0.8333, 0.2414], ["H", 0.6667, 0.6667, 0.2414], ["H", 0.6667, 0.1667, 0.2414], ["H", 0.8333, 0.5, 0.2414], ["H", 0.0, 0.8333, 0.2414], ["H", 1.0, 0.3333, 0.2414], ["O", 0.6668, 0.8308, 0.5998], ["O", 0.9799, 0.6573, 0.6453], ["O", 0.8831, 0.9094, 0.8124], ["O", 0.6253, 0.5983, 0.858], ["O", 0.3639, 0.4803, 0.7011], ["O", 0.0355, 0.9975, 0.7564], ["O", 0.6602, 0.142, 0.6912], ["O", 0.5913, 0.0425, 0.9169], ["O", 0.8082, 0.539, 0.9047], ["Sc", 0.4993, 0.3358, 0.62], ["Sc", 0.8169, 0.4963, 0.9434], ["O", 0.0013, 0.9962, 0.6005], ["Sc", 0.6604, 0.3101, 0.6757], ["O", 0.67, 0.8625, 0.9631], ["O", 0.7917, 0.7676, 0.7423], ["Ba", 0.8517, 0.044, 0.9244], ["O", 0.8616, 0.6682, 0.5983], ["Sc", 0.4577, 0.0166, 0.8863], ["Sc", 0.1898, 0.6704, 0.6235], ["O", 0.0046, 0.4974, 0.6004], ["O", 0.1751, 0.8297, 0.5997], ["O", 0.4391, 0.5089, 0.7614], ["Ba", 0.5082, 0.087, 0.7409], ["Sc", 0.9072, 0.8292, 0.7785], ["Sc", 0.3124, 0.1244, 0.6768], ["O", 0.7887, 0.6315, 0.7973], ["O", 0.6918, 0.0216, 0.6465], ["O", 0.0841, 0.8491, 0.7977], ["O", 0.9137, 0.7826, 0.8578], ["Sc", 0.5039, 0.141, 0.9426], ["O", 0.2012, 0.1283, 0.813], ["Sc", 0.6445, 0.807, 0.7177], ["O", 0.4935, 0.8001, 0.6921], ["Sc", 0.008, 0.8342, 0.6221], ["Sc", 0.43, 0.3835, 0.7316], ["O", 0.1413, 0.5102, 0.6487], ["O", 0.5011, 0.4956, 0.5986], ["O", 0.4591, 0.9724, 0.9644], ["Sc", 0.3218, 0.6166, 0.6822], ["O", 0.1875, 0.3427, 0.9632], ["O", 0.8201, 0.9809, 0.7041], ["O", 0.9699, 0.3249, 0.6924], ["Sc", 0.6728, 0.1587, 0.6206], ["O", 0.1512, 0.3148, 0.6006], ["O", 0.6623, 0.3154, 0.9611], ["Sc", 0.0657, 0.9433, 0.8316], ["O", 0.5038, 0.52, 0.9629], ["O", 0.3001, 0.3406, 0.9156], ["O", 0.4888, 0.3054, 0.6939], ["Sc", 0.4501, 0.829, 0.9345], ["O", 0.3296, 0.6575, 0.5984], ["Ba", 0.6732, 0.3801, 0.8537], ["O", 0.3696, 0.027, 0.7932], ["O", 0.9897, 0.1597, 0.6441], ["Sc", 0.8426, 0.1415, 0.6802], ["O", 0.8051, 0.649, 0.9626], ["Sc", 0.7737, 0.5954, 0.7237], ["Sc", 0.9986, 0.4988, 0.679], ["Sc", 0.2212, 0.0736, 0.7751], ["O", 0.837, 0.1649, 0.5999], ["O", 0.4961, 0.6798, 0.9217], ["O", 0.5645, 0.656, 0.8054], ["O", 0.1693, 0.657, 0.6964], ["Sc", 0.829, 0.6751, 0.6696], ["O", 0.4013, 0.2961, 0.858], ["Sc", 0.2462, 0.8257, 0.7846], ["O", 0.154, 0.03, 0.7004], ["O", 0.7933, 0.8043, 0.9144], ["O", 0.3273, 0.6641, 0.9614], ["O", 0.3514, 0.2056, 0.749], ["Sc", 0.8343, 0.5013, 0.6201], ["O", 0.1037, 0.0718, 0.9098], ["Sc", 0.3437, 0.9942, 0.6208], ["O", 0.5093, 0.158, 0.6445], ["Sc", 0.5943, 0.4941, 0.7835], ["O", 0.9583, 0.7615, 0.7033], ["O", 0.56, 0.8411, 0.7488], ["O", 0.3379, 0.1514, 0.9632], ["Sc", 0.3864, 0.148, 0.8286], ["O", 0.5288, 0.1213, 0.8523], ["Sc", 0.7698, 0.6773, 0.8855], ["O", 0.3458, 0.2958, 0.6478], ["Ba", 0.0956, 0.8385, 0.9016], ["O", 0.6606, 0.4749, 0.647], ["Ba", 0.3767, 0.4772, 0.8362], ["O", 0.328, 0.8338, 0.9054], ["O", 0.8562, 0.8329, 0.6452], ["Sc", 0.3454, 0.5034, 0.9401], ["O", 0.8142, 0.4899, 0.6922], ["Sc", 0.1793, 0.8406, 0.7083], ["O", 0.6687, 0.3344, 0.599], ["O", 0.306, 0.6916, 0.7928], ["Sc", 0.4951, 0.6596, 0.6153], ["Sc", 0.5058, 0.9572, 0.6712], ["O", 0.9769, 0.505, 0.961], ["O", 0.5089, 0.024, 0.5976], ["Sc", 0.1679, 0.1704, 0.6248], ["Sc", 0.0113, 0.3353, 0.6248], ["O", 0.3652, 0.9867, 0.6923], ["Sc", 0.6606, 0.7017, 0.9441], ["O", 0.8274, 0.3347, 0.6441], ["O", 0.4484, 0.6064, 0.6518], ["Sc", 0.4619, 0.6896, 0.7753], ["O", 0.0079, 0.0424, 0.9631], ["O", 0.2338, 0.8745, 0.7464], ["O", 0.6628, 0.632, 0.6955], ["O", 0.344, 0.8376, 0.643], ["O", 0.6325, 0.4426, 0.7457], ["Sc", 0.2878, 0.1914, 0.8881], ["Sc", 0.7419, 0.7231, 0.8269], ["Sc", 0.8247, 0.9776, 0.6248], ["O", 0.2258, 0.0068, 0.8607], ["O", 0.3353, 0.1691, 0.5992], ["O", 0.5247, 0.3457, 0.8104], ["Sc", 0.1917, 0.1799, 0.9437], ["Sc", 0.487, 0.4733, 0.6729], ["O", 0.186, 0.0057, 0.6418], ["Sc", 0.9709, 0.9463, 0.7191], ["O", 0.4122, 0.1406, 0.9083]]}, "definitions": "The barrier for holes is the channel's valence edge less the insulator's, and that for electrons is the insulator's conduction edge less the channel's. By our own rule, the glass's valence edge passes over one filled level for every 20 anions, which in oxides usually puts it 0.2 to 0.7 eV under the highest, and with nitrogen can put it further. Its conduction edge passes over up to as many empty levels that are spread over fewer than ten atoms.", "run_times": ["r²SCAN and HSE06 on the channel's crystal (4 atoms): 11 s on 16 vCPUs (Intel Xeon).", "melt, quench and vibrations of the glass with PET-MAD, 6 runs (103 atoms): 1,893 to 2,039 s each on 4 vCPUs (AMD EPYC).", "r²SCAN relaxation of the glass in the DFT code, 6 runs (103 atoms): 103 to 408 s each on 16 vCPUs (AMD EPYC).", "levels of the glass in the DFT code, once with HSE06 and twice with dielectric-dependent PBE0, 6 runs (103 atoms): 281 to 485 s each on 16 vCPUs (AMD EPYC).", "melt and quench of the insulator on the channel with PET-MAD, 10 runs (287 atoms): 832 to 2,219 s each on 16 vCPUs (AMD EPYC, Intel Xeon).", "r²SCAN relaxation of the stack in the DFT code, 10 runs (377 atoms): 445 to 1,213 s each on 16 vCPUs (AMD EPYC, Intel Xeon)."]}